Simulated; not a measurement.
{"material": "Ruddlesden–Popper Sr₂TiO₄, as a (001) film clamped to the lattice of SrMoO₃", "wanted": "its permittivity, soft modes and gap, as a capacitor's dielectric", "series": ["Ruddlesden–Popper Sr₂TiO₄, as a (001) film clamped to the lattice of an electrode: the electrode changes", "Ruddlesden–Popper Srₙ₊₁TiₙO₃ₙ₊₁, as a (001) film clamped to the lattice of SrMoO₃: n changes"], "method": "Plane-wave PAW DFT in VASP 6.6.1 (a patched build, r10), at 0 K and without spin, in a neutral periodic cell, Sr₈Ti₄O₁₆. It has a cutoff of 600 eV, mostly the GW potentials, a correction for Pulay stress, and 8 k-points, moved a quarter of a step off Γ. The learned potential PET-MAD searched for distortions from 33 shaken starts, and PBEsol relaxed its lowest minimum. Each functional relaxed the atoms and the lattice itself, and went on downhill wherever a vibration at Γ was unstable, alone or with a strain, whose stiffness was taken from the learned potential. So only distortions with this cell's period were tried. The film is a bulk cell with no surfaces, which can stretch and shear out of its plane. Its strain is counted from the stress-free cell's lattice in the same functional, made tetragonal at its own volume, and is positive in tension. The electrode gives only its lattice, which is relaxed in that functional without spin. The misfit is between the two crystals' lattices, each averaged to its ideal phase's symmetry. Force constants are by central differences: along all 81 directions in PBEsol, and along the soft and polar ones (20 in r²SCAN+rVV10 and 19 in the LDA) in the others, with PBEsol's between the rest. Optical permittivities and Born charges are by perturbation theory, which VASP doesn't have for meta-GGAs. So each permittivity that is labelled r²SCAN+rVV10 has that functional's structure and forces, but PBEsol's optical part and Born charges on that structure. For fields of 1 MV/cm, the atoms are relaxed at fixed strain under the field's forces on their zero-field Born charges, with the symmetry that the field leaves. Gaps are on a finer mesh through Γ. A hybrid's is for the r²SCAN+rVV10 structure, as PBEsol's gap there plus the hybrid's change from it on a coarse mesh. The dielectric-dependent hybrid is PBE0 with its share of exact exchange set to 1 over PBEsol's mean optical permittivity there. G₀W₀'s gap is likewise PBEsol's plus its change, from PBEsol's orbitals in the primitive cell, with full-frequency screening and the basis extrapolated from cutoffs of 250 and 400 eV.", "definitions": "Permittivities are relative and at fixed strain, for one domain with classical ions at 0 K, and have no part from moving walls, hopping defects or carriers. a, b and c are the conventional axes of the ideal Ruddlesden–Popper structure, as this cell deforms them. Where it shears them, values along a, b and c are along the three perpendicular directions that lie nearest to them. A mean is a third of the trace. A numerical range is for every force constant being 0.1 eV/Å² stiffer or softer, and a permittivity is given as over a value where a direction that carries a dipole is too flat to resolve. The permittivity between two fields is the change in electric displacement over the change in field, each applied to the relaxed cell. An axis's soft mode is the lowest transverse vibration that gives at least a tenth of the ions' permittivity along it, or else the one that gives most. Where several give about a tenth, a slight change in the forces can change which that is. Even with no strain, a film's plane can split equal vibrations, and so their share. A negative frequency is an imaginary one. A polar distortion is one that allows a polarisation which the ions on their ideal sites wouldn't, and may be only a dopant's off-centring. Shifts are from the nearest ideal sites, less the anions' mean shift. Their polarisation has no part from the electrons, and includes that of the atoms that move around a dopant or vacancy, which isn't ferroelectricity. Space groups hold within 0.012 Å, and coordinations are Hoppe's effective ones. A cell's framework is the bonds of the cations on Ti's sites, up to 1.3 times each one's mean length. The cell counts as its phase while it keeps most of the ideal framework's bonds, gains few others, and keeps roughly its shape, so it may be tilted, distorted, or rebuilt around a dopant.", "known_errors": ["Against measurements, where the first method is judged by marks that were set beforehand. In these checks alone, a cell with any polar distortion counts as having a 1/ε of 0, since none of the measured crystals is ferroelectric.", "1/ε of titanates and KTaO₃ at room temperature, in r²SCAN+rVV10, PBEsol and the LDA: 5 values are off by a mean 46%, 61% and 32%, or with signs −43%, −61% and −12% (mark 20%). That misses. Scored again afterwards, with each polar cell's own permittivity: 5 values are off by a mean 36%, 42% and 32%, or with signs −33%, −41% and −12%.", "1/ε of rutile, titanates and BaZrO₃ under 50 K, in r²SCAN+rVV10, PBEsol and the LDA: 6 values are off by a mean 32%, 49% and 31%, or with signs −27%, −49% and −2.7% (mark 20%). That misses.", "1/ε between undoped oxides or their axes, in r²SCAN+rVV10, PBEsol and the LDA: 20 changes are off by 23%, 24% and 26% of their mean size (mark 50%); the sign is right in 20, 20 and 20 of 20 (mark 80%). That passes. Scored again afterwards, with each polar cell's own permittivity: 20 changes are off by 24%, 26% and 26% of their mean size; the sign is right in 20, 19 and 20 of 20.", "Whether a crystal, alloy or strained film is ferroelectric when cold, in r²SCAN+rVV10, PBEsol and the LDA: it's right in 17, 15 and 17 of 19 (mark 80%). That passes.", "Anatase's soft mode under strain, with no measurement on strained rutile, in r²SCAN+rVV10, PBEsol and the LDA: 3 changes are off by 113%, 121% and 62% of their mean size (mark 50%); the sign is right in 3, 3 and 3 of 3 (mark 100%). That misses.", "SrTiO₃'s permittivity between ±1 MV/cm at room temperature, from a fit that is probably extrapolated, and which of two directions in rutile a field lowers more, in r²SCAN+rVV10, PBEsol and the LDA: 1 value is off by 39%, 54% and 17%, or with signs 39%, 54% and 17% (mark 30%); the sign is right in 1, 1 and 1 of 1 (mark 100%). That misses.", "Undoped oxides' soft modes at room temperature, in r²SCAN+rVV10, PBEsol and the LDA: 11 values are off by a mean 17%, 27% and 15%, or with signs −14%, −27% and −9% (mark 15%). That misses.", "Lattice constants from rutile to RuO₂, IrO₂ and SnO₂, in r²SCAN+rVV10, PBEsol and the LDA: 6 changes are off by 10%, 17% and 16% of their mean size (mark 20%); the sign is right in 6, 6 and 6 of 6 (mark 100%). That passes.", "Undoped oxides' lattice constants at room temperature, in r²SCAN+rVV10, PBEsol and the LDA: 12 values are off by a mean 0.2%, 0.3% and 1.2%, or with signs −0.2%, −0.3% and −1.2% (mark 0.5%). That passes.", "Undoped oxides' optical permittivity, which for the first method is PBEsol's on its structure, in r²SCAN+rVV10, PBEsol and the LDA: 7 values are off by a mean 15%, 16% and 15%, or with signs 15%, 16% and 15% (mark 10%). That misses.", "Undoped oxides' gaps, mostly optical ones, in HSE06, the dielectric-dependent hybrid, r²SCAN+rVV10, PBEsol and the LDA: 18 values are off by a mean 8%, 6%, 29%, 42% and 40%, or with signs −2.6%, 3.0%, −29%, −42% and −40% (mark 10%); 11 changes are off by 38%, 20%, 38%, 48% and 43% of their mean size (mark 50%); the sign is right in 10, 11, 10, 9 and 10 of 11 (mark 80%). That passes.", "A ferroelectric cell's permittivity is that of one frozen domain. So a dopant or strain that makes it more polar can lower it here, and yet raise it at room temperature, by bringing the Curie point nearer. No such permittivity has a check against measurements.", "A finer k-mesh moved a soft mode's force constant by up to 0.1 eV/Å² in rutile, anatase and SrTiO₃, which is about 3% of a permittivity of 100, and 30% of one of 1,000. Equivalent axes can differ by as much. Four cases were repeated whole on finer meshes, which moved their gaps by under 1%.", "In the first 63 repeats in Quantum ESPRESSO, with other potentials, PBEsol's 1/ε differed by a median 3%. Soft crystals differed more: KTaO₃'s permittivity was about 330 here and 2,500 there, and BaO's 109 and 75.", "The learned potential slightly favours polar forms. Of the first 135 cells that were searched again from another seed, two ended lower, by 1 and 4 meV per formula unit. "], "doubts": ["Some of these results are doubtful; see the notes after them."], "static_permittivity_normal_to_the_film": {"r²SCAN+rVV10": 17.0, "PBEsol": 17.8}, "principal_static_permittivities": {"r²SCAN+rVV10": [17.0, 409, 860], "PBEsol": [17.8, 216, 510]}, "optical_permittivity_along_a_b_c": {"PBEsol on the r²SCAN+rVV10 structure": [5.04, 5.04, 4.83], "PBEsol": [5.01, 5.01, 4.84]}, "normal to the film": {"static_permittivity's_numerical_range": {"r²SCAN+rVV10": [16.9, 17.1], "PBEsol": [17.7, 18.0]}, "permittivity_between_fields_of_±1_MV_per_cm": {"r²SCAN+rVV10": 17.1, "PBEsol": 17.9}, "polarisation_gained_in_each_field_uC_per_cm2": {"r²SCAN+rVV10": [1.42, 1.42], "PBEsol": [1.49, 1.49]}, "energy_stored_in_each_field_J_per_cm3": {"r²SCAN+rVV10": [0.72, 0.72], "PBEsol": [0.75, 0.75]}}, "soft_mode_along_a_b_c_per_cm": {"r²SCAN+rVV10": [41, 41, 221], "PBEsol": [49, 49, 213]}, "its_share_of_the_ions'_permittivity": {"r²SCAN+rVV10": [0.67, 0.67, 0.3], "PBEsol": [0.69, 0.69, 0.32]}, "the_cell's_lowest_and_highest_optical_vibration_per_cm": {"PBEsol": [25, 761]}, "gap_eV": {"r²SCAN+rVV10": 2.33, "PBEsol": 1.95, "HSE06": 3.46, "dielectric-dependent hybrid": 3.75, "G₀W₀": 4.11}, "dielectric-dependent_hybrid's_share_of_exact_exchange": 0.201, "space_group": {"r²SCAN+rVV10": "Fmm2, with a polar distortion", "PBEsol": "Fmm2, with a polar distortion", "LDA": "Fmm2, with a polar distortion"}, "a_b_c_A": {"r²SCAN+rVV10": [3.961, 3.961, 12.38], "PBEsol": [3.951, 3.951, 12.331]}, "angles_deg": {"r²SCAN+rVV10": [90.0, 90.0, 90.0], "PBEsol": [90.0, 90.0, 90.0]}, "volume_per_formula_unit_A3": {"r²SCAN+rVV10": 97.12, "PBEsol": 96.25}, "polarisation_of_the_ions'_shifts_by_formal_charges_uC_per_cm2": {"r²SCAN+rVV10": 5.1, "PBEsol": 7.9}, "as_a_film": {"normal_along_a_b_c": [0.0, 0.0, 1.0], "electrode's_a_A": {"r²SCAN+rVV10": [3.961], "PBEsol": [3.951]}, "strain_of_a_that_sets_the_plane_percent": {"r²SCAN+rVV10": [2.19], "PBEsol": [2.04]}, "energy_over_the_stress-free_cell_meV_per_formula_unit": {"r²SCAN+rVV10": 75.6, "PBEsol": 61.4}}, "what_explains_them_in_r²SCAN+rVV10": {"by_element": {"Sr": {"shortest_bond_A": 2.448, "coordination": 8.4, "largest_shift_A": 0.04}, "Ti": {"shortest_bond_A": 1.949, "coordination": 6.0, "largest_shift_A": 0.04}, "O": {"largest_shift_A": 0.04}}, "framework's_bonds": {"ideal": 24, "lost": 0, "new": 0}, "valence_edge": {"elements'_shares": {"O": 0.98}}, "conduction_edge": {"elements'_shares": {"Ti": 0.94}}}, "r²SCAN+rVV10_structure": {"cell_A": [[3.961, 3.961, 0.0], [3.961, -3.961, 0.0], [0.0, 0.0, -12.38]], "fractional_positions": {"Sr": "0.0000 0.4971 0.1440; 0.0000 0.4971 0.8560; 0.5000 0.9971 0.1440; 0.5000 0.9971 0.8560; 0.0000 0.9971 0.6440; 0.0000 0.9971 0.3560; 0.5000 0.4971 0.6440; 0.5000 0.4971 0.3560", "Ti": "0.0000 0.4948 0.5000; 0.5000 0.9948 0.5000; 0.0000 0.9948 0.0000; 0.5000 0.4948 0.0000", "O": "0.0000 0.5041 0.6583; 0.0000 0.5041 0.3417; 0.2488 0.2515 0.5000; 0.0000 0.0041 0.1583; 0.0000 0.0041 0.8417; 0.5000 0.0041 0.6583; 0.5000 0.0041 0.3417; 0.2512 0.2515 0.0000; 0.2512 0.7515 0.5000; 0.2488 0.7515 0.0000; 0.7512 0.2515 0.5000; 0.7488 0.7515 0.5000; 0.5000 0.5041 0.1583; 0.5000 0.5041 0.8417; 0.7512 0.7515 0.0000; 0.7488 0.2515 0.0000"}}, "notes_on_the_results": {"doubts": ["The functionals differ more than twofold on the polarisation of its ions' shifts, so their static permittivities are for different states.", "In r²SCAN+rVV10, PBEsol and the LDA the cell is polar, so its permittivity may be a frozen ferroelectric's, and far from that at room temperature.", "In PBEsol and the LDA a vibration is so flat that the space group, and the directions of any tilts or polarisation, aren't settled."]}, "run_times": ["a search with the learned potential PET-MAD, 3 runs (20 to 28 atoms): 77 to 87 s each on 16 vCPUs (AMD EPYC, Intel Xeon).", "PBEsol relaxation in VASP, 5 runs (20 to 28 atoms): 117 to 813 s each on 16 vCPUs (AMD EPYC, Intel Xeon).", "PBEsol forces on displaced atoms in VASP, 3 runs (28 atoms): 621 to 1,040 s each on 16 vCPUs (AMD EPYC, Intel Xeon).", "r²SCAN+rVV10 relaxation in VASP, 3 runs (20 to 28 atoms): 786 to 2,019 s each on 16 vCPUs (AMD EPYC, Intel Xeon).", "PBEsol permittivity and Born charges by perturbation theory in VASP, 3 runs (28 atoms): 861 to 2,851 s each on 16 vCPUs (AMD EPYC, Intel Xeon).", "r²SCAN+rVV10 forces on displaced atoms in VASP, 5 runs (28 atoms): 754 to 1,216 s each on 16 vCPUs (AMD EPYC).", "r²SCAN+rVV10 relaxation under constant forces in VASP (28 atoms): 772 s on 16 vCPUs (AMD EPYC).", "r²SCAN+rVV10 levels on a fine mesh in VASP (28 atoms): 378 s on 16 vCPUs (AMD EPYC).", "PBEsol relaxation under constant forces in VASP (28 atoms): 156 s on 16 vCPUs (Intel Xeon).", "PBEsol levels on a fine mesh in VASP, 3 runs (28 atoms): 324 to 413 s each on 16 vCPUs (AMD EPYC).", "LDA relaxation in VASP, 3 runs (20 to 28 atoms): 320 to 934 s each on 16 vCPUs (AMD EPYC, Intel Xeon).", "LDA forces on displaced atoms in VASP, 2 runs (28 atoms): 329 to 591 s each on 16 vCPUs (AMD EPYC, Intel Xeon).", "LDA permittivity and Born charges by perturbation theory in VASP (28 atoms): 995 s on 16 vCPUs (AMD EPYC).", "LDA relaxation under constant forces in VASP (28 atoms): 211 s on 16 vCPUs (AMD EPYC).", "LDA levels on a fine mesh in VASP (28 atoms): 171 s on 16 vCPUs (AMD EPYC).", "HSE06 single point in VASP, 2 runs (28 atoms): 661 to 678 s each on 32 vCPUs (Intel Xeon).", "dielectric-dependent hybrid single point in VASP (28 atoms): 745 s on 32 vCPUs (AMD EPYC).", "PBEsol levels corrected by G₀W₀ in VASP (7 atoms): 10,635 s on 32 vCPUs (AMD EPYC)."]}